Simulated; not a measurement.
{"formula": "Y3CO2", "space_group": "Immm", "property": "orbital make-up of the electronic states", "method": {"name": "r²SCAN, with Löwdin's projections of the states", "program": "our DFT code", "known_error": "In our tests on 61 crystals, our DFT code and VASP agreed within 0.05 eV on a centre and 1 point on a share nine times in ten, but another choice of orbitals often changes a share by 10 to 60% of itself, and typically moves a centre by 0.1 eV, or by 0.3 for an early metal's d and 0.7 for a metal's p."}, "notes": ["Our DFT code projects the states on free atoms' orbitals, made orthogonal by Löwdin's method, and our own script averages over energy, so counts and shares are approximate.", "A shell's centre is the mean energy of the middle 80% of its filled states, over all its element's atoms, and its marks are the means around their 10% and 90% points. Its count includes its share of the bonds, so a formally empty shell has one too.", "What a shell has below the lowest energy that is counted, as in the 2s bands of N, O and F, is left out, so its count can be short.", "Energies are from the Fermi level, and states are counted down to −12 eV. A shell may have gaps between its marks, so its centre is a mean and needn't be a level. Weight in a distant band can pull a mark far out, and the centre too.", "Densities of states are of both spins, and are converged to about 5%, except beside narrow peaks and in dips. Those at the Fermi level are averaged over about 0.1 eV, so beside a steep edge they take in its tail.", "The rest of the states lies in shells that aren't named, such as most elements' outer s, or in no orbital, as between the atoms. Most metals' empty p shells aren't projected on, so their neighbours' counts and shares take in part of that weight.", "The d shell of Y is wide enough to take in part of the neighbours' states, so its weight in the filled states and at the Fermi level can be too high."], "values": {"filled_shells": {"Y 4d": {"electrons_per_atom": 1.7, "centre_eV": -3.89, "lower_mark_eV": -8.1, "upper_mark_eV": -0.7}, "C 2p": {"electrons_per_atom": 3.4, "centre_eV": -2.53, "lower_mark_eV": -3.2, "upper_mark_eV": -1.8}, "O 2p": {"electrons_per_atom": 4.9, "centre_eV": -6.02, "lower_mark_eV": -6.7, "upper_mark_eV": -5.4}}, "states_at_the_fermi_level_per_eV_per_atom": 0.2, "mean_states_per_eV_per_atom_in_ranges_from_the_fermi_level": {"−1.5 to 0 eV": 0.11, "−0.3 to 0 eV": 0.18, "0 to 0.3 eV": 0.22, "0 to 1.5 eV": 0.31}, "shares_at_the_fermi_level_percent": {"Y 4d": 84, "C 2p": 7, "O 2p": 6, "the rest": 3}, "states_at_the_fermi_level_per_eV_per_atom_of_its_element": {"Y 4d": 0.34, "C 2p": 0.081, "O 2p": 0.038}}, "structure": {"cell": {"a": 3.484, "b": 4.886, "c": 10.382}, "sites": [["Y", "2a", 0, 0, 0], ["Y", "4i", 0, 0, 0.3373], ["C", "2d", 0.5, 0, 0.5], ["O", "4j", 0.5, 0, 0.1648]], "relaxed_in": "r²SCAN", "starting_structure": "a calculated one from the Alexandria database"}, "ground_state": {"method": "r²SCAN", "program": "our DFT code", "energy_above_hull_meV_per_atom": 0, "magnetic_order": "none"}, "notes_on_the_results": {"notes": ["Within 1.5 eV of the Fermi level the density of states, per eV and atom and averaged over about 0.1 eV, is highest (0.42) at +1.25 eV. Within 1.5 eV of the Fermi level it is lowest (0.044) at −1.35 eV."]}, "run_times": {"this_property": ["Our DFT code, r²SCAN single point with density of states (6 atoms, 11×11×11 k-mesh, 20×20×20 k-mesh for the density of states): 19 s on 16 vCPUs (AMD EPYC)."]}}